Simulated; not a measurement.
{"formula": "CsTlO2", "space_group": "R-3m", "property": "band gap under pressure", "method": {"name": "r²SCAN, from cells of slightly less and more volume with the shape and atoms relaxed, at 0 K", "program": "dft", "known_error": "In our tests of r²SCAN on nine mostly stiff crystals without moments, the gap's dE/d ln V was on average 1.0 eV from the measured one and its dE/dP 7 meV per GPa, though a soft crystal's error per GPa can be many times that."}, "notes": ["The slopes leave out spin–orbit coupling, which can change them.", "The remaining notes are on the crystal's structure and ground state.", "The gap in r²SCAN is typically 20 to 30% too narrow, by our tests."], "values": {"gap_slope_with_pressure_meV_per_GPa": 50.7, "gap_slope_with_log_volume_eV": -4.05, "least_direct_gap_slope_with_log_volume_eV": -4.39, "hydrostatic_bulk_modulus_GPa": 79.9}, "structure": {"cell": {"a": 3.551, "c": 20.112}, "sites": [["Cs", "3a", 0, 0, 0], ["Tl", "3b", 0, 0, 0.5], ["O", "6c", 0, 0, 0.2237]], "relaxed_in": "r²SCAN", "starting_structure": "a calculated one from the Materials Cloud three-dimensional crystals database, as copied in the data set Massive Atomic Diversity"}, "ground_state": {"method": "r²SCAN", "program": "dft", "energy_above_hull_meV_per_atom": 26, "band_gap_eV": 1.4, "band_gap_with_spin_orbit_eV": 1.4, "magnetic_order": "none"}, "notes_on_the_results": {"notes": ["With 2% less and more volume (steps of 0.02 in ln V), and the shape and atoms relaxed, the pressure changes by +1.68 and −1.52 GPa, which is a bulk modulus of 79.9 GPa. Each 1% of volume changes a by 0.31% and c by 0.38%.", "The r²SCAN gap changes by +82 meV when squeezed and by −80 meV when stretched, so dE/d ln V is −4.05 eV and dE/dP is 50.7 meV per GPa.", "The least direct gap changes by +89 meV when squeezed and by −87 meV when stretched, so its dE/d ln V is −4.39 eV and its dE/dP is 54.9 meV per GPa.", "The remaining notes are on the crystal's structure and ground state.", "The crystal lies 26 meV per atom above another structure of this formula, one from OQMD in space group C2/c."]}, "run_times": {"this_property": ["r²SCAN relaxation in a fixed cell, 5 runs (4 atoms, 578 k-points): from 6 s (1 step) to 13 s (3 steps) on 4 vCPUs (AMD EPYC), summing to 43 s.", "r²SCAN single point with band energies, 3 runs (4 atoms, 196 k-points, bands at 36 k-points): 8 s each on 4 vCPUs (AMD EPYC), summing to 24 s.", "Together these used 4.5 vCPU-minutes."]}}